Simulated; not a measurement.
{"defect": "N in place of Si", "passivant": "H", "place": "4.3 Å into the Si from interface 1, Si(001) under Si₃N₄", "stack": "Si₃N₄ on Si(001)", "series": ["H beside an impurity on one Si site of Si (at Si97) in a stack of Si₃N₄ on Si(001), by the impurity", "H beside N on the Si site of Si in a stack of Si₃N₄ on Si(001), by its depth at interface 1, Si(001) under Si₃N₄"], "model": "The clean cell has 253 atoms and is 11.5 × 11.5 Å in the plane. It repeats 19 Å of Si and 10 Å of amorphous Si₃N₄, with no vacuum. In the plane the Si has r²SCAN's lattice constant (a = 5.444 Å). The film is one small network of about 2.9 g/cm³, which stands in for the glass. 12% of its atoms are H, which its band edges and permittivity leave out. The channel's atoms with one, two and three bonds to N number 1, 6 and 2 at interface 1, and 2, 5 and 3 at interface 2. The cell has one twofold N atom and one fourfold N atom. The cell is one of 48 networks that were annealed by switching bonds under a model of springs, with 18 H atoms on chosen sorts of site. The learned potential PET-MAD relaxed the lowest, and r²SCAN chose among eight for a low energy, a clean gap, a small field in the channel and a usual density. The cell was aged until 47 anneals and pushes with PET-MAD proposed nothing that r²SCAN put 0.01 eV lower. r²SCAN then relaxed its atoms and its period. A real interface has many local structures, and this is only one.", "method": "Plane-wave PAW DFT in our DFT code, with waves that fade out about a cutoff of 510 eV and end at 561, the one k-point (¼, ¼, ¼) and 0.01 eV of Gaussian smearing. The meta-GGA r²SCAN and the screened hybrid HSE06 each relaxed all the atoms, at a fixed lattice. The learned potential PET-MAD, which knows no charge, relaxed 48 starts of the bare defect and 78 with the passivant, and proposed their forms. Rough neutral single points, and then the relaxed states' orbitals, suggested which charges could be stable with the Fermi level between about -0.3 and 1.4 eV on HSE06's scale below. No charge past ±4 was tried, nor past ±2 in a cell that differs from the clean one only by an O atom or an added H. r²SCAN relaxed the likeliest forms, and any that were built by rule, with the charge +1, 0 or −1 when bare and +2, +1, 0, −1 or −2 with the passivant. In each charge that the bare defect or the passivated one held, it also relaxed any new form among the lowest two that another learned potential found from those forms and 32 or more distortions. For the bare and the passivated defect that search had two rounds, whose starts and forms are counted together, repeats included. The second had more and other distortions, and handed up to twice as many forms to r²SCAN. Since the first binding energies suggested that the two cells had settled differently, each was then also started from the other's stable states, with the passivant taken out or put in as ions. HSE06 relaxed the lowest of them, and further starts. Each charge's lowest state was then solved again with a free spin and a search for lower electronic states. A charge counts only if it stays at the defect, and its periodic images are removed by this study's own solution of Komsa and Pasquarello's model for layered dielectrics. The single points are only of the charges that HSE06 holds. So small a cell can't show a shallow level. A layer's band edges are calculated apart, in the same functional on a k-mesh, and lined up by the potential at its inner atoms. They are the bulk material's, and lack a thin layer's confinement, though a monolayer's are those of the lone sheet. A crystal's have r²SCAN's shift from spin–orbit coupling, which nothing else has, and a glass's lie in the tails of its bands. No energy has vibrations or temperature.", "known_errors": "Against 10 measured activation energies of H₂'s reaction with dangling bonds and of the H's loss, with zero-point terms, HSE06 was 0.35 eV off on average (16% of their size). That missed our marks, but beat predicting no change between like cases. The others' mean misses were: HISS 0.36 eV (17%), r²SCAN 0.39 eV (18%). At the Si and Ge of a channel, its barriers counted from H₂ in the gas were on average 0.33 eV too low (21%), and its energies to free an H atom 0.48 eV too high (18%). Some of the measured barriers count from H₂ dissolved in the oxide, which could move that first error by 0.1 eV (6%) either way. Those are all in Si, SiGe, SiC or SiO₂, and no other material's, passivant's or step's energy was checked. r²SCAN's anharmonic X–H stretches were on average 2.6% from 12 measured ones, some of them on free surfaces. That failed our check, as it did no better between like cases than predicting no change. Against 10 measured levels of dangling bonds at Si and SiC under SiO₂, HSE06 was 0.58 eV off on average (28% of the gap). That failed our check, as it did no better between like cases than predicting no change. On Si its +1/0 levels were on average 0.31 eV too low (28%), and its 0/−1 levels 0.13 eV too high (12%). On SiC those of a C adatom over a second-layer C, which may not be the measured centre, were 2.01 eV too high (62%). Against 46 measured levels of main-group defects in bulk crystals, placed in the middle of such stacks' channels, HSE06 gave a value for 43, and was 0.13 eV off on average (7% of the gap). That missed our marks, but beat predicting no change between like cases. Against 24 measured levels of transition metals placed likewise, HSE06 was 0.18 eV off on average (13% of the gap). That passed our check. Against 9 measured levels in insulators, which are less surely assigned, HSE06 gave a value for 7, and was 0.54 eV off on average (8% of the insulator's calculated gap), mostly too low. That missed our marks, but beat predicting no change between like cases. Against 36 measured valence offsets at insulators, HSE06 was 0.73 eV off on average (36% of their size), mostly too low. That missed our marks, but beat predicting no change between like cases. HSE06's isotropic hyperfine couplings were a median of 22% from 9 measured ones. That missed our marks, but beat predicting no change between like cases. This stack's HSE06 barrier for holes from Si into amorphous Si₃N₄, as a mean over its interfaces, is 0.43 eV (23%) under the median of 5 laboratories' measurements. This stack's HSE06 barrier for electrons from the valence edge of Si into amorphous Si₃N₄, as a mean over its interfaces, is 0.20 eV (6%) under one laboratory's measurement. At the nitride's K centre (a dangling bond on Si with three N behind it), HSE06 had the neutral's spin on that Si, as measured, at 6 of 6 sites, and the measured negative U at 2 of 6 sites (with no value at 1). The mean of its two levels was 1.22 eV too low (27% of the gap). This is no independent check. A 4×4 k-mesh moved r²SCAN's formation energies of seven defects by up to 0.03 eV (about 1%) in a stack on Si that is 12 Å wide, and a Si vacancy's by 0.18 eV (about 5%) in one of 11 Å. The search for forms had one round unless the method says two, and it can miss a lower one, above all in a glass. After one round, a harder search put some charge over 0.1 eV lower in r²SCAN in 18 of 70 random defects, by 0.55 eV on average (19% of those formation energies) and up to 1.3. After two, a third round did so in 8 of 50 others, by 0.47 eV on average (23% of those formation energies) and up to 1.0. A state with fewer than two unpaired electrons had our DFT code's light search for lower electronic states, and its standard one lowered none of 180 such states. In 139 defects, VASP's r²SCAN levels on the same structures differed by 0.02 eV on average (0.8% of the first layer's HSE06 gap). In 73 cases drawn at random, a wider search from another seed found a passivated form over 0.1 eV lower in r²SCAN for 21, by up to 3.44 eV (74% of its binding energy). In 69 cases, VASP's r²SCAN binding energy on the same structures differed by 0.03 eV on average (0.5%).", "notes": ["In HSE06's charge 0 the passivant isn't bonded to N254, as it is in the rest. A level between the two sorts moves the passivant, which may have a barrier.", "The lone interstitial: In HSE06's charge +1 it brings the new bonds Si55–H254 and Si65–H254. In HSE06's charge −1 it brings the new bond Si55–H254.", "Bare: At a level outside the gap of Si, one of the two charges would in time give its carrier to those bands. It stays at the defect here, since this thin cell's gap is wider or its own atoms hold it."], "conventions": "Edges, levels and orbitals count from each functional's own valence edge of Si, where that layer comes nearest to the bare defect, though a lone interstitial inside that layer counts from the edge at its own place. A built-in field makes that edge vary with depth, which moves any energy that changes the charge. A binding energy is what it takes to remove the passivant, and a reaction energy is negative where passivation gives energy off. An energy at an edge or at mid-gap has the Fermi level there in Si, and each defect in its lowest held charge. Atoms keep their numbers in the clean stack, added ones follow those, and z runs across the layers. Each near atom is at its periodic image nearest the defect, so a bond may cross the cell's edge. An IAO charge is an atom's charge in our DFT code's intrinsic atomic orbitals.", "band_edges_eV": {"HSE06": {"Si": {"valence": 0.0, "conduction": 1.13}, "amorphous Si₃N₄": {"valence": -1.54, "conduction": 2.91}}, "HISS": {"Si": {"valence": 0.0, "conduction": 1.41}, "amorphous Si₃N₄": {"valence": -1.82, "conduction": 3.46}}, "TASK": {"Si": {"valence": 0.0, "conduction": 1.0}, "amorphous Si₃N₄": {"valence": -1.43, "conduction": 3.08}}, "r²SCAN": {"Si": {"valence": 0.0, "conduction": 0.76}, "amorphous Si₃N₄": {"valence": -1.19, "conduction": 2.36}}, "G₀W₀ from HSE06, in the bulk crystal, on HSE06's scale, with no like correction to the defect's levels": {"known_error": "G₀W₀'s edges aren't shown to be better than the hybrids'. It has no vertex terms or vibrations, its gap of Si is 1.41 eV, or 26% over the 1.12 measured at room temperature, and a start from r²SCAN made seven crystals' gaps 6 to 15% narrower.", "Si": {"valence": -0.55, "conduction": 0.86}}}, "binding_energy_eV": {"against a free H atom": {"with both in charge +1": {"HSE06": 1.91, "HISS": 2.04, "r²SCAN": 1.99}, "with both in charge 0": {"HSE06": 3.03, "HISS": 3.11, "r²SCAN": 3.03}, "at the valence edge": {"HSE06": 2.4, "HISS": 2.58, "r²SCAN": 2.22}, "at mid-gap": {"HSE06": 2.42, "HISS": 2.48, "r²SCAN": 2.6}, "at the conduction edge": {"HSE06": 2.75, "HISS": 2.89, "r²SCAN": 2.89}}, "against interstitial H, as found at one place 8.5 Å into the Si": {"at the valence edge, where HSE06 gives that the charge +1": {"HSE06": 0.87, "r²SCAN": 0.85}, "at mid-gap, where HSE06 gives that the charge +1": {"HSE06": 1.46, "r²SCAN": 1.6}, "at the conduction edge, where HSE06 gives that the charge −1": {"HSE06": 1.82, "r²SCAN": 1.99}}}, "reaction_energy_at_mid-gap_eV": {"exchanging atoms with H₂ molecules": {"HSE06": -0.15, "HISS": -0.22, "r²SCAN": -0.27}}, "effect on the gap of Si": {"bare, it has a deep level in the gap; with the passivant, it has a deep level in the gap": ["HSE06", "HISS"], "bare, it has a deep level in the gap; with the passivant, it is neutral across the gap": ["TASK", "r²SCAN"]}, "lowest_held_charges_as_the_Fermi_level_rises_through_that_gap": {"bare": {"HSE06": ["+1", "−1"], "HISS": ["+1", "−1"], "TASK": ["+1", "−1"], "r²SCAN": ["+1", "−1"]}, "passivated": {"HSE06": ["+2", "0"], "HISS": ["+2", "0"], "TASK": ["0"], "r²SCAN": ["0"]}}, "charge_transition_levels_eV": {"bare": {"+1/0, which are never the lowest together in HSE06": {"HSE06": 1.17, "HISS": 1.33, "TASK": 0.79, "r²SCAN": 0.8}, "+1/−1": {"HSE06": 1.01, "HISS": 1.26, "TASK": 0.73, "r²SCAN": 0.71}, "0/−1, which are never the lowest together in HSE06": {"HSE06": 0.85, "HISS": 1.19, "TASK": 0.68, "r²SCAN": 0.62}}, "passivated": {"+2/+1, which are never the lowest together in HSE06": {"HSE06": 0.48, "HISS": 0.54, "TASK": 0.19, "r²SCAN": 0.19}, "+2/0": {"HSE06": 0.27, "HISS": 0.4, "TASK": -0.17, "r²SCAN": -0.02}, "+1/0, which are never the lowest together in HSE06": {"HSE06": 0.06, "HISS": 0.27, "TASK": -0.52, "r²SCAN": -0.23}}}, "agreement_of_the_functionals": {"spread_of_the_binding_energy_at_mid-gap": "0.18 eV, or 7% of HSE06's binding energy", "all_give_the_reaction_with_the_elements_one_sign": true}, "bare_at_mid-gap_in_HSE06": [{"charge": "+1", "net_spin_moment_mu_B": 0, "atoms": [{"atom": "N254", "bonds_angstrom": {"Si104": 1.838, "Si85": 1.841, "Si87": 1.843}, "bond_angles_degrees": [115.2, 117.0, 118.8], "iao_charge": -0.96}], "new_bonds_angstrom": {"Si85–N254": 1.84, "Si87–N254": 1.84, "Si104–N254": 1.84, "Si105–N245": 1.96}, "largest_move_of_a_host_atom_angstrom": {"within 5 Å": 1.0, "beyond": 0.36}, "included_correction_for_periodic_images_eV": -0.01}], "passivated_in_HSE06": [{"charge": "+2", "net_spin_moment_mu_B": 0, "atoms": [{"atom": "N254", "bonds_angstrom": {"H255": 1.025, "Si104": 1.966, "Si85": 2.005, "Si87": 2.013}, "bond_angles_degrees": [101.2, 101.6, 105.8, 113.6, 114.9, 117.0], "iao_charge": -0.77}, {"atom": "H255", "bonds_angstrom": {"N254": 1.025}, "iao_charge": 0.3}], "new_bonds_angstrom": {"Si85–N254": 2.01, "Si87–N254": 2.01, "Si104–N254": 1.97, "Si105–N245": 1.93, "N254–H255": 1.02}, "largest_move_of_a_host_atom_angstrom": {"within 5 Å": 1.03, "beyond": 0.36}, "localised_orbitals": [{"eV": 0.68, "spin": "both", "filling": 0.0, "share_on_the_near_atoms": 0.65, "largest_shares": {"Si87": 0.08, "H255": 0.08, "Si85": 0.07, "Si104": 0.07}}], "included_correction_for_periodic_images_eV": 0.21}, {"charge": "+1", "net_spin_moment_mu_B": 1, "atoms": [{"atom": "N254", "bonds_angstrom": {"H255": 1.022, "Si104": 1.787, "Si85": 1.788}, "bond_angles_degrees": [109.7, 111.2, 128.5], "iao_charge": -0.95}, {"atom": "H255", "bonds_angstrom": {"N254": 1.022}, "iao_charge": 0.27}, {"atom": "Si87", "bonds_angstrom": {"Si99": 2.282, "Si78": 2.302, "Si77": 2.307}, "bond_angles_degrees": [111.5, 111.8, 119.4], "iao_charge": -0.06, "iao_charge_in_the_clean_stack": 0.0}], "new_bonds_angstrom": {"Si85–N254": 1.79, "Si104–N254": 1.79, "Si105–N245": 1.97, "N254–H255": 1.02}, "largest_move_of_a_host_atom_angstrom": {"within 5 Å": 0.98, "beyond": 0.37}, "hirshfeld_spins": {"Si87": 0.45}, "hyperfine_couplings_MHz": [{"atom": "Si87", "isotope": "Si-29", "isotropic": -154.7, "principal_values": [-282.2, -91.1, -90.7]}, {"atom": "H255", "isotope": "H-1", "isotropic": -15.6, "principal_values": [-30.8, -24.8, 8.9]}, {"atom": "N254", "isotope": "N-14", "isotropic": 21.3, "principal_values": [18.4, 18.5, 26.9]}, {"atom": "Si77", "isotope": "Si-29", "isotropic": 10.4, "principal_values": [7.0, 11.3, 13.1]}], "localised_orbitals": [{"eV": 0.96, "spin": "down", "filling": 0.0, "share_on_the_near_atoms": 0.66, "largest_shares": {"Si87": 0.26, "H255": 0.1, "Si78": 0.04}}], "included_correction_for_periodic_images_eV": 0.01}, {"charge": "0", "net_spin_moment_mu_B": 0, "atoms": [{"atom": "N254", "bonds_angstrom": {"Si87": 1.821, "Si85": 1.822, "Si104": 1.841}, "bond_angles_degrees": [118.5, 119.1, 120.6], "iao_charge": -0.97}, {"atom": "H255", "bonds_angstrom": {"Si105": 1.485}, "iao_charge": -0.09}], "new_bonds_angstrom": {"Si85–N254": 1.82, "Si87–N254": 1.82, "Si104–N254": 1.84, "Si105–H255": 1.49}, "largest_move_of_a_host_atom_angstrom": {"within 5 Å": 0.43, "beyond": 0.43}, "included_correction_for_periodic_images_eV": 0.0, "near_atoms_angstrom": {"N254": [0.05, -0.78, -0.69], "H255": [-0.05, 0.78, 0.69], "Si104": [0.03, -1.84, 0.82], "Si85": [-1.53, -0.44, -1.53], "Si87": [1.61, -0.44, -1.56], "Si105": [0.01, 1.68, 1.87], "Si95": [0.04, 3.62, 0.24], "Si114": [2.18, 0.97, 2.74], "Si73": [-1.77, 1.61, -2.73], "Si112": [-1.96, -1.99, 2.38], "Si113": [2.01, -2.04, 2.33], "Si93": [-3.66, -0.34, -0.35], "Si78": [1.84, 1.61, -2.77], "Si109": [-2.15, 1.06, 2.83], "Si99": [3.75, -0.34, -0.41], "Si94": [0.07, -3.88, -0.4], "Si76": [-1.86, -2.22, -3.01], "Si100": [-3.77, 1.44, 1.16], "Si77": [1.97, -2.21, -3.05]}}], "hydrogen's_vibrations_in_r²SCAN": {"charge": "0", "stretches_with_only_that_bond's_atoms_moving_per_cm": [{"bond": "Si105–H255", "length_angstrom": 1.484, "with_H": {"harmonic": 2211, "anharmonic_fundamental": 2130}, "with_D": {"harmonic": 1591, "anharmonic_fundamental": 1550}}], "harmonic_modes_of_its_H_with_all_other_atoms_held_per_cm": [625, 641, 2182], "their_zero_point_energy_eV": {"H": 0.214, "D": 0.151}}, "higher_forms_with_the_passivant": {"charge +2": {"r²SCAN": [{"eV_higher": 0.79, "net_spin_moment_mu_B": 0, "new_bonds_angstrom": {"Si85–N254": 1.85, "Si86–H255": 1.71, "Si87–N254": 1.85, "Si95–H255": 1.6, "Si104–N254": 1.85, "Si105–N245": 1.92}, "broken_bonds_angstrom": {"Si86–Si95": 3.22}}, {"eV_higher": 0.84, "net_spin_moment_mu_B": 0, "new_bonds_angstrom": {"Si83–H255": 1.71, "Si85–N254": 1.84, "Si87–N254": 1.85, "Si95–H255": 1.6, "Si104–N254": 1.85, "Si105–N245": 1.92}, "broken_bonds_angstrom": {"Si83–Si95": 3.22}}]}, "charge +1": {"HSE06": [{"eV_higher": 0.15, "net_spin_moment_mu_B": 1, "new_bonds_angstrom": {"Si85–N254": 2.0, "Si87–N254": 2.01, "Si104–N254": 1.96, "Si105–N245": 1.96, "N254–H255": 1.03}}], "r²SCAN": [{"eV_higher": 0.04, "net_spin_moment_mu_B": 1, "new_bonds_angstrom": {"Si87–N254": 1.8, "Si104–N254": 1.8, "Si105–N245": 1.97, "N254–H255": 1.02}}, {"eV_higher": 0.15, "net_spin_moment_mu_B": 1, "new_bonds_angstrom": {"Si85–N254": 2.01, "Si87–N254": 2.03, "Si104–N254": 1.97, "Si105–N245": 1.98, "N254–H255": 1.03}}, {"eV_higher": 0.25, "net_spin_moment_mu_B": 1, "new_bonds_angstrom": {"Si85–N254": 1.99, "Si87–N254": 2.0, "Si104–N254": 1.98, "N254–H255": 1.05}}]}, "charge 0": {"r²SCAN": [{"eV_higher": 0.09, "net_spin_moment_mu_B": 0, "new_bonds_angstrom": {"Si85–N254": 1.84, "Si87–H255": 1.47, "Si104–N254": 1.82, "Si105–N254": 1.84}}, {"eV_higher": 0.64, "net_spin_moment_mu_B": 0, "new_bonds_angstrom": {"Si85–N254": 1.79, "Si104–N254": 1.78, "Si105–N245": 2.01, "N254–H255": 1.05}}, {"eV_higher": 0.69, "net_spin_moment_mu_B": 0, "new_bonds_angstrom": {"Si87–N254": 1.8, "Si104–N254": 1.79, "Si105–N245": 2.0, "N254–H255": 1.05}}, {"eV_higher": 0.72, "net_spin_moment_mu_B": 0, "new_bonds_angstrom": {"Si85–N254": 1.79, "Si87–N254": 1.78, "Si104–Si105": 2.59, "N254–H255": 1.03}, "broken_bonds_angstrom": {"Si95–Si105": 3.35}}, {"eV_higher": 0.92, "net_spin_moment_mu_B": 0, "new_bonds_angstrom": {"Si85–N254": 1.81, "Si87–N254": 1.81, "Si95–H255": 1.77, "Si104–Si105": 2.44, "Si104–N254": 1.88, "Si105–H255": 1.8}, "broken_bonds_angstrom": {"Si95–Si105": 3.57}}, {"eV_higher": 1.09, "net_spin_moment_mu_B": 0, "new_bonds_angstrom": {"Si85–N254": 2.0, "Si87–N254": 2.02, "Si104–N254": 1.98, "Si105–N245": 2.1, "N254–H255": 1.03}}, {"eV_higher": 2.23, "net_spin_moment_mu_B": 0, "new_bonds_angstrom": {"Si85–N254": 2.05, "Si87–N254": 2.08, "Si95–H255": 1.57, "Si104–N254": 1.92, "Si105–N254": 2.08}, "broken_bonds_angstrom": {"Si95–Si102": 2.94}}]}}, "run_times": ["r²SCAN relaxation in our DFT code, 25 runs (253 to 254 atoms): 48 to 382 s each on 16 vCPUs (AMD EPYC, Intel Xeon).", "search of the defect's forms with the learned potential PET-MAD, 6 runs (253 to 254 atoms): 224 to 624 s each on 16 vCPUs (AMD EPYC, Intel Xeon).", "r²SCAN single point with a search for lower states in our DFT code, 4 runs (253 to 254 atoms): 81 to 164 s each on 16 vCPUs (AMD EPYC).", "r²SCAN rough single points on the proposed forms in our DFT code, 15 runs (253 to 254 atoms): 26 to 184 s each on 16 vCPUs (AMD EPYC, Intel Xeon, Intel Xeon 6975P-C).", "r²SCAN relaxation in our DFT code, 69 runs (253 to 254 atoms): 10 to 32 s each on one H100.", "relaxations with a learned potential, and not DFT, 22 runs (253 to 254 atoms): 4 to 15 s each on one shared H100.", "r²SCAN single point with a search for lower states in our DFT code, 10 runs (253 to 254 atoms): 10 to 17 s each on one H100.", "HSE06 relaxation in our DFT code (253 atoms): 280 s on 16 vCPUs (AMD EPYC).", "HSE06 single point with a search for lower states in our DFT code (253 atoms): 389 s on 32 vCPUs (AMD EPYC).", "HSE06 relaxation in our DFT code, 15 runs (253 to 254 atoms): 14 to 29 s each on one H100.", "HSE06 single point with a search for lower states in our DFT code, 7 runs (253 to 254 atoms): 29 to 41 s each on one H100.", "HISS single point with a search for lower states in our DFT code, 6 runs (253 to 254 atoms): 43 to 69 s each on one H100.", "HISS single point with a search for lower states in our DFT code (253 atoms): 376 s on 32 vCPUs (AMD EPYC).", "TASK single point with a search for lower states in our DFT code, 6 runs (253 to 254 atoms): 10 to 17 s each on one H100.", "TASK single point with a search for lower states in our DFT code (253 atoms): 80 s on 16 vCPUs (AMD EPYC).", "r²SCAN displacements of hydrogen in our DFT code (254 atoms): 528 s on 16 vCPUs (Intel Xeon).", "HSE06 relaxation in our DFT code (254 atoms): 26 s on one H200.", "HSE06 single point with a search for lower states in our DFT code, 2 runs (254 atoms): 33 s each on one H200."]}